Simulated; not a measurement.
{"formula": "CrSbS", "space_group": "P2_13", "property": "relaxed structure and formation energy", "method": {"name": "r²SCAN", "program": "dft", "known_error": "On compounds other than oxides and halides in our tests, it missed measured formation enthalpies by 0.06 eV per atom and volumes by 1.6% on average. Its competing phases and elements may have used any of our builds. Put on one zero, their energies agreed within 0.13 meV per atom in nine of ten, but about one magnetic run in fifty ended in another state."}, "notes": ["A learned potential took the relaxation's first steps, and DFT finished it. No distortion of lower symmetry was looked for, except any that an order of spins or orbitals brings, so the crystal may be unstable against one.", "The values with spin–orbit coupling rest on a further run, with no atom moved and the spins started along c. All the others leave it out.", "The hull is built from a list of measured and predicted phases of these elements, in the same method. Most of those were relaxed by a learned potential and then loosely by DFT, which in a few left the potential's cell as it was.", "In our tests the cohesive energies of 22 transition metals missed by 0.4 eV per atom on average, and a compound carries its elements' errors in proportion.", "Our list of phases has no other structure of this formula, so none was compared.", "r²SCAN can choose the wrong magnetic order, or give one to a crystal that really has none."], "caution": "Some of these results are doubtful; see the notes after them.", "structure": {"cell": {"a": 6.223}, "sites": [["Cr", "4a", 0.0225, 0.0225, 0.0225], ["Sb", "4a", 0.3796, 0.3796, 0.3796], ["S", "4a", 0.6128, 0.6128, 0.6128]], "relaxed_in": "r²SCAN", "before_relaxation": {"source": "a calculated one from the Alexandria database", "space_group": "P2_13", "cell": {"a": 6.202}, "sites": [["Cr", "4a", 0.0255, 0.0255, 0.0255], ["Sb", "4a", 0.377, 0.377, 0.377], ["S", "4a", 0.6143, 0.6143, 0.6143]]}}, "values": {"formation_energy_eV_per_atom": -0.476, "energy_above_hull_meV_per_atom": 143, "cohesive_energy_eV_per_atom": 3.47, "band_gap_eV": 0.88, "gap_is_direct": false, "least_direct_gap_eV": 1.27, "density_g_per_cm3": 5.67, "volume_Å3_per_atom": 20.08, "magnetic_order": "ferromagnetic", "kind_of_order_is_decided_in_this_method": true, "net_moment_μB_per_formula_unit": 3.0, "formation_energy_with_spin_orbit_eV_per_atom": -0.476, "band_gap_with_spin_orbit_eV": 0.83, "dimensions_of_bonding": 3, "is_polar": false, "nearest_neighbours_Å": {"Cr–S": 2.49, "Sb–S": 2.51}, "neighbours": {"Cr": "3 S at 2.49 Å and 3 Sb at 2.72 Å", "Sb": "1 S at 2.51 Å and 3 Cr at 2.72 Å [6 more S at 3.49 to 3.57 Å]", "S": "3 Cr at 2.49 Å and 1 Sb at 2.51 Å"}, "shortest_distances_of_other_pairs_Å": {"Sb–Sb": 3.81}, "lowest_mixture_of_other_formulas": [{"formula": "Cr3S4", "space_group": "C2/m", "share_of_atoms": 0.583, "formation_energy_eV_per_atom": -1.019, "structure_is_from": "the Materials Project"}, {"formula": "Sb", "share_of_atoms": 0.25}, {"formula": "CrSb", "space_group": "P6_3/mmc", "share_of_atoms": 0.167, "formation_energy_eV_per_atom": -0.147, "structure_is_from": "the Materials Project"}], "energy_above_that_mixture_meV_per_atom": 143}, "notes_on_the_results": {"notes": ["Through its 3 S, Cr shares corners with 6 Cr (Cr–S–Cr 116°). That count leaves out Sb.", "The formation energy is relative to antiferromagnetic bcc Cr, rhombohedral Sb and orthorhombic S₈.", "The band gap runs from the top of the valence bands at a point near k = (0.32, 0, 0.31) in the minority spin to the bottom of the conduction bands at a point near k = (0.11, 0, 0) in the other. The least direct gap within one spin lies at a point near k = (0.32, 0, 0.28). Here k is in the reciprocal axes of the conventional cell.", "Without a U, the gap in r²SCAN of a compound with moments on an open d shell can be several times too narrow."]}, "run_times": {"relaxation_and_ground_state": ["The learned potential PET-OMat, first guess at the structure, which DFT may not use (12 atoms): 8 s on 4 vCPUs (AMD EPYC).", "r²SCAN single point, 7 runs (12 atoms): from 7 s (5×5×5 k-mesh, light settings) to 32 s (250 k-points, spin-polarised) on 4 vCPUs (AMD EPYC), summing to 2.1 min.", "r²SCAN single point, 10 runs (spin-polarised): from 10 s (12 atoms, 5×5×5 k-mesh, light settings) to 46 s (48 atoms, 64 k-points) on 16 vCPUs (AMD EPYC), summing to 3.4 min.", "r²SCAN relaxation, 3 runs (spin-polarised): from 9 s (12 atoms, 5×5×5 k-mesh, 5 steps) to 35 s (48 atoms, 25 k-points, 4 steps) on 16 vCPUs, summing to 74 s.", "r²SCAN single point with band energies, 4 runs (12 atoms, 256 k-points, spin-polarised): from 15 s (bands at 37 k-points) to 18 s (bands at 35 k-points) on 16 vCPUs (AMD EPYC), summing to 63 s.", "r²SCAN single point with band energies (12 atoms, 54 k-points, bands at 17 k-points, spin-polarised): 22 s on 4 vCPUs (AMD EPYC).", "r²SCAN+SOC single point with band energies (12 atoms, 54 k-points, bands at 17 k-points): 20 s on 16 vCPUs (AMD EPYC).", "Together these used 1.8 vCPU-hours."]}}